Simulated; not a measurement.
{"formula": "Mg3ZnO4", "space_group": "Cm", "property": "large polarons", "method": {"name": "r²SCAN, by Fröhlich's model and Feynman's solution of it, from the band masses, the Born charges and the vibrations at Γ", "program": "dft", "known_error": "In our tests on six simple semiconductors and halides, the electrons' coupling lay within 20% of the value that follows from measurements in five (listed by Devreese, arXiv:cond-mat/0004497) and was half of it in CuCl (whose measured phonon we took from memory), and holes, edges of d or f bands and compounds of Pb, Bi or Po weren't tested."}, "notes": ["Masses are in electron masses, at the polar phonons' energy from each band edge, and α is the Fröhlich coupling. The model leaves out short-range forces, which can trap a carrier whatever its α.", "The remaining notes are on the crystal's structure and ground state.", "The gap in r²SCAN is typically 20 to 30% too narrow, by our tests."], "caution": "The crystal's structure or ground state is in some doubt; see the notes after the results.", "values": {"electron_frohlich_coupling": 1.25, "electron_polaron_binding_meV": 104, "electron_polaron_mass_m_e": 0.43, "hole_frohlich_coupling": 4.14, "hole_polaron_binding_meV": 359, "hole_polaron_mass_m_e": null, "mean_longitudinal_polar_phonon_meV": 82}, "structure": {"cell": {"a": 11.656, "b": 3.274, "c": 5.655, "beta": 119}, "sites": [["Mg", "2a", 0, 0, 0], ["Mg", "2a", 0.2488, 0, 0.915], ["Mg", "2a", 0.498, 0, 0.5028], ["Zn", "2a", 0.7461, 0, 0.4172], ["O", "2a", 0.0554, 0, 0.723], ["O", "2a", 0.3032, 0, 0.3046], ["O", "2a", 0.5503, 0, 0.2197], ["O", "2a", 0.8053, 0, 0.8086]], "relaxed_in": "r²SCAN", "starting_structure": "an ordered model of a disordered alloy, made by putting other elements into a structure from the Materials Project or the Crystallography Open Database and relaxing it with the learned potential PET-OMat"}, "ground_state": {"method": "r²SCAN", "program": "dft", "energy_above_hull_meV_per_atom": 82, "magnetic_order": "none"}, "notes_on_the_results": {"notes": ["ε∞ is 3.09 and ε₀ is 6.41, and 1/ε∞ − 1/ε₀, as a mean over directions, is 0.167. The longitudinal polar modes that screen most lie at about 85 meV.", "Electrons, at Γ: the conductivity mass is 0.34, and α uses ⟨√m⟩² = 0.34. Summed over the polar modes, α is 1.25, and with a mean phonon of 82 meV the length √(ħ/2mω) is 11.8 Å. The polaron is bound by 104 meV, and its mass is 0.43.", "Holes, at Γ: the conductivity mass is 3.3, and α uses ⟨√m⟩² = 3.7, over 2 bands. Summed over the polar modes, α is 4.14, and with a mean phonon of 82 meV the length √(ħ/2mω) is 3.6 Å. The polaron is bound by 359 meV, and its mass is 9.9. With the band's anisotropy, the coupling adds to the polaron's mass, to first order, as α = 4.56 would in a round band. The bands' mixing, which is left out, would make the polaron heavier. By direction and band, the masses run from about 0.57 to 16 or more, so one mass stands for them only roughly. So heavy a carrier, with so short a length, may really be a small polaron, which this model doesn't describe. Many carriers would lie further from the edge than the band was followed, so the conductivity mass and the polaron's mass are rough. The band is no ellipsoid, and by a rough estimate its warping could change the polaron's mass by over a fifth. So the polaron's mass counts as no value. By another interpolation of the bands, summed over the whole zone with any other valleys, the conductivity mass is about 2.9 instead.", "Each band within 0.12 eV of an edge is calculated out to 0.4 Å⁻¹ from it, and interpolated smoothly between the calculated directions. The conductivity mass is from the carriers' mean squared speed in those bands, by Boltzmann's weights. Their kT is set to two fifths of the phonons' energy, so that a parabolic band's current would be carried at that energy.", "For the coupling and the range of masses, a band is taken as a parabola in each direction, which understates α and the polaron's mass where it flattens further out. Where it doesn't reach the phonons' energy, the parabola is fitted where it comes nearest to that, and is rough. In the coupling, a split-off band counts by its Boltzmann factor at 300 K, or is left out if it's over 0.04 eV away and flat in some direction. A polaron's mass is the conductivity mass times the factor that Feynman's whole solution gives for the ellipsoid that best fits its band.", "The remaining notes are on the crystal's structure and ground state.", "Another structure of this formula, one from the Materials Project in space group Pm-3m, lies 60 meV per atom below the crystal."]}, "run_times": {"this_property": ["r²SCAN DFPT Γ-point phonons, permittivity and Born charges with their ground state (8 atoms, 96 k-points, further k-points of its own for the field's response): 18 s on 16 vCPUs (Intel Xeon).", "r²SCAN single point with band energies, 9 runs (8 atoms, 96 k-points): from 5 s (bands at 5 k-points) to 13 s (bands at 10 k-points) on 4 vCPUs, summing to 70 s.", "Together these used 9.5 vCPU-minutes."]}}